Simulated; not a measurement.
{"formula": "MnHf4(PO4)6", "space_group": "R-3", "property": "orbital make-up of the electronic states", "method": {"name": "r²SCAN+U (U = 1.7 eV on Mn), with Löwdin's projections of the states", "program": "our DFT code", "known_error": "In our tests on eleven compounds of Cr to Ni, VASP's U, which acts on other orbitals than our DFT code's, gave the d states 1 to 9 points more of the valence edge, in one made the lowest empty state another band's, and moved the d states' centre up by up to 0.4 eV and the anion's p down by up to 0.6 in the five where those were compared, while another choice of orbitals often changes a share by 10 to 60% of itself."}, "notes": ["Our DFT code projects the states on free atoms' orbitals, made orthogonal by Löwdin's method, and our own script averages over energy, so counts and shares are approximate.", "A shell's centre is the mean energy of the middle 80% of its filled states, over all its element's atoms, and its marks are the means around their 10% and 90% points. Its count includes its share of the bonds, so a formally empty shell has one too.", "What a shell has below the lowest energy that is counted, as in the 2s bands of N, O and F, is left out, so its count can be short.", "Energies are from the valence-band top, and states are counted down to −12 eV. A shell may have gaps between its marks, so its centre is a mean and needn't be a level. Weight in a distant band can pull a mark far out, and the centre too.", "The U lowers the filled states of the shell that it acts on and raises the empty ones, so these figures depend on its size.", "The shares of the highest filled and the lowest empty state are means over any states that are degenerate with them. Those within 0.3 eV can differ, since a flatter band nearby can outweigh that state.", "The rest of the states lies in shells that aren't named, such as most elements' outer s, or in no orbital, as between the atoms. Most metals' empty p shells aren't projected on, so their neighbours' counts and shares take in part of that weight.", "These states are calculated without spin–orbit coupling, which would split Hf 5d.", "The remaining notes are on the crystal's structure and ground state.", "In our tests on oxides of divalent Mn or Ni, the gap in r²SCAN with a U was mostly too narrow, by up to 1.8 eV.", "r²SCAN+U can choose the wrong magnetic order, or give one to a crystal that really has none."], "caution": "The crystal's structure or ground state is in some doubt; see the notes after the results.", "values": {"filled_shells": {"Mn 3d": {"electrons_per_atom": 5.1, "centre_eV": -2.05, "lower_mark_eV": -4.0, "upper_mark_eV": -0.4}, "Hf 5d": {"electrons_per_atom": 1.7, "centre_eV": -4.01, "lower_mark_eV": -7.3, "upper_mark_eV": -1.2}, "P 3p": {"electrons_per_atom": 1.0, "centre_eV": -5.14, "lower_mark_eV": -6.3, "upper_mark_eV": -2.4}, "O 2p": {"electrons_per_atom": 5.0, "centre_eV": -2.81, "lower_mark_eV": -6.4, "upper_mark_eV": -0.5}}, "shares_within_0.3_eV_of_the_valence_band_top_percent": {"O 2p": 91, "Mn 3d": 7, "Hf 5d": 1, "the rest": 1}, "shares_within_0.3_eV_of_the_conduction_band_bottom_percent": {"Mn 3d": 58, "Hf 5d": 24, "O 2p": 4, "P 3p": 1, "the rest": 13}, "shares_of_the_highest_filled_state_percent": {"O 2p": 99, "the rest": 1}, "shares_of_the_lowest_empty_state_percent": {"Mn 3d": 54, "Hf 5d": 28, "O 2p": 4, "P 3p": 1, "the rest": 13}, "other_spins_edge_below_the_valence_band_top_eV": 0.0, "other_spins_edge_above_the_conduction_band_bottom_eV": 0.66, "top_and_bottom_have_opposite_spins": false}, "structure": {"cell": {"a": 8.858, "c": 21.72}, "sites": [["Mn", "3a", 0, 0, 0], ["Hf", "6c", 0, 0, 0.1468], ["Hf", "6c", 0, 0, 0.3658], ["P", "18f", 0.0118, 0.295, 0.7462], ["O", "18f", 0.0157, 0.199, 0.8046], ["O", "18f", 0.0209, 0.2041, 0.4159], ["O", "18f", 0.0173, 0.1984, 0.6894], ["O", "18f", 0.0285, 0.8424, 0.9222]], "relaxed_in": "r²SCAN+U (U = 1.7 eV on Mn)", "starting_structure": "a guess, made by putting other elements into another crystal's structure, and relaxing or resizing it with learned potentials"}, "ground_state": {"method": "r²SCAN+U", "program": "our DFT code", "energy_above_hull_meV_per_atom": 0, "magnetic_order": "ferromagnetic", "kind_of_order_is_decided_in_this_method": false}, "notes_on_the_results": {"notes": ["The remaining notes are on the crystal's structure and ground state.", "The magnetic order is undecided, since the lowest states are too close to rank with confidence. The spins lie 8.9 Å or more apart and hardly couple, so they would be paramagnetic at all but the lowest temperatures.", "The gap depends on the order: in r²SCAN+U and on the same k-points, another state, with opposed spins and no net moment, has a gap that is 0.05 eV wider."]}, "run_times": {"this_property": ["Our DFT code, r²SCAN+U single point with density of states (35 atoms, 4×4×4 k-mesh, 8×8×8 k-mesh for the density of states, spin-polarised): 4.1 min on 16 vCPUs (AMD EPYC)."]}}